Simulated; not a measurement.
{"step": "SiCl(CH3)3* → SiCl(CH3)2* + CH3*", "face": "Ru(0001)", "about": "Part of a network of reactions for the thermal atomic layer deposition of Ru on itself. The slab was cut from the crystal at rev-vdW-DF2's lattice (a = 2.711, c = 4.276 Å), and is 6.4 Å thick, with its lowest 50% of atoms held. In rev-vdW-DF2's tests of this slab with Cl, CO and an adatom, a finer k-mesh than the energies' moved an energy of adsorption by up to 0.01 eV (0.5%), a wider cell (where the site was the same) by 0.01 eV (0.6%), and more held layers by 0.07 eV (3.3%), where the percentages are of those energies' mean size.", "method": "Plane-wave PAW DFT in our DFT code. rev-vdW-DF2 made the structures and vibrations, from starts that learned potentials proposed, and r²SCAN+rVV10, optB88-vdW and RPBE are single points on those structures. optB88-vdW is close kin to rev-vdW-DF2, so their agreement shows little, and RPBE has no dispersion, so it binds large fragments too weakly. A star marks what is adsorbed. Each fragment is alone in its cell on a clean face, where a film that grows is crowded and rough. Energies are electronic, with no zero-point energy unless they say so. The slab is Ru64, with its lowest 32 atoms held, in a cell of 1.02 nm² by 25 Å, with a dipole correction. Its k-mesh is 2×2 shifted for structures and 3×3 shifted for energies, which are extrapolated from a Gaussian smearing of 0.2 eV. Each energy had a search for lower electronic states. rev-vdW-DF2's also tested for a magnet, and the other methods have spin only where it found one. Wavenumbers are with the slab held still, so by the reduced mass the stretch of a bond to one of its atoms is too low, by up to about half where that atom is much the lighter. Reactants and products are each at their lowest found, and apart, from runs that aren't among those timed here. For a metal complex that any cycle doses, a whole silane, H2, O2, O3 and N2O, that is only among the forms in which it lands from the gas. Free molecules and solids were relaxed in rev-vdW-DF2 too, in cells and meshes of their own, and each method has one cutoff for them and the slab. Atoms count as bonded within 1.22 times the sum of their covalent radii plus 0.1 Å, and hollows of different stacking aren't told apart.", "search": "The learned potential PET-MAD began 36 scans and 80 guesses with the bonds half made, and refined the lowest. Another learned potential climbed from 32 copies of the lowest tops. DFT tried 6 of the lowest paths, and a lower one may exist. Moves between sites and conformers are taken to be faster than the step. One calculator jumped between all these structures, which is the likely cause of any warning on its trajectory's energy.", "known_errors": ["Against 15 barriers of small molecules on Ru, Rh, Ir and NiAl, derived from measurements (three are those of functionals that match molecular beams, one of them RPBE), the mean absolute error was 0.41 eV (46% of the mean size) in rev-vdW-DF2, 0.50 (55%) in r²SCAN+rVV10, 0.35 (39%) in optB88-vdW and 0.16 (18%) in RPBE. On average rev-vdW-DF2 put the 7 from the gas 0.56 eV (77%) too low, the 5 splittings on the surface 0.29 eV (31%) too low and the 3 recombinations 0.28 eV (22%) too high. In rev-vdW-DF2, 29 differences between them of over 0.2 eV (0.87 on average) were 58% off, and 86% had the right sign. So rev-vdW-DF2 missed our pass mark (0.2 eV and 25%, with differences under 50% off and 85% right in sign). RPBE met it. Trends between faces are barely tested. No measured case had a halogen, a precursor or a large ligand, or was on Mo or a silicide.", "A random 162 steps were searched again on PET-MAD alone, about three times as hard and from another seed. In rev-vdW-DF2 its top was over 0.1 eV lower (about 14% of a typical barrier) in 24, and that much higher in 11. Only 10 of the lower ones were converged saddles that lead to the products, and those were at most 0.5 eV lower.", "As a test of the program alone, VASP made r²SCAN+rVV10 single points on the same structures for 1099 steps of smaller fragments without spin. Its barriers differed from our DFT code's by a mean 0.004 eV (0.6% of their mean size), and by at most 0.03."], "outcome": "On the lowest proposed path DFT couldn't converge this step's saddle, so the barrier is only an estimate, which may be too high or too low. The top is no stationary point: DFT relaxed it with its reacting coordinates held where PET-MAD's path was highest, and with springs on any other bond within the adsorbate that was about to part. Its distances from the slab were held too, as a first relaxation slid away from that point or was otherwise unsound. ", "reaction_energy_eV": {"rev-vdW-DF2": -1.07, "r²SCAN+rVV10": -1.21, "optB88-vdW": -0.87, "RPBE": -0.49, "range": "0.72 eV, 79% of their mean size (0.34 eV without RPBE)", "signs": "agree"}, "in_rev-vdW-DF2": {"apart": {"SiCl(CH3)3*": "Cl to 1 Ru", "CH3*": "C to 3 Ru", "SiCl(CH3)2*": "Si to 1 Ru; Cl to 1 Ru"}, "at_the_top": {"bonds_to_the_slab_Å": {"C1–Ru(s)": [2.53], "H4–Ru(s)": [1.95], "Si5–Ru(s)": [2.95], "H13–Ru(s)": [1.92], "Cl14–Ru(s)": [2.45]}, "own_bonds_Å": {"C1–H4": 1.15, "C1–Si5": 1.87, "Si5–C6": 1.88, "Si5–C10": 2.03, "C10–H13": 1.14, "Si5–Cl14": 2.15}, "bader_charge_e": -0.04, "bader_charges_e": {"C1": -0.81, "Si5": 2.6, "C6": -0.68, "C10": -0.69, "Cl14": -0.69}, "work_function_eV": {"clean": 5.3, "with_it": 4.11}, "d_band_centre_of_the_bonded_atoms_when_clean_eV": -1.46, "largest_move_of_a_slab_atom_Å": 0.12, "wavenumbers_cm-1": "40i 57 58 75 113 135 178 195 199 234 251 282 308 332 388 454 647 659 693 708 738 773 847 851 1234 1241 1243 1276 1290 1390 1407 1412 1423 2271 2377 2933 2936 2943 3005 3010 3017 3022"}}, "notes": ["SiCl(CH3)3* is taken as it lands from the gas, with no full bond from its Si to the slab. A form with one may be much lower, and may be the one in which it lands on another face.", "Another path has a saddle in rev-vdW-DF2, at +0.95 eV from this top.", "Past the top further bonds part, to give Si(CH3)2* + CH3* + Cl*, so the path doesn't end at the equation's products, and any backward rate follows only from detailed balance.", "In RPBE the reactant lies above the free molecule at this structure, so that method's rates here mean little."], "run_times": ["a search for a fragment's poses with the learned potential PET-MAD (78 atoms): 621 s on 16 vCPUs (AMD EPYC).", "a search for a step's saddles with the learned potential PET-MAD (78 atoms): 3,965 s on 16 vCPUs (AMD EPYC).", "rev-vdW-DF2 search for a saddle and its ends in our DFT code, with the learned potential PET-MAD choosing the steps, 3 runs (78 atoms): 898 to 18,536 s each on 16 vCPUs (AMD EPYC, Intel Xeon).", "rev-vdW-DF2 relaxation of a slab in our DFT code (64 atoms): 29 s on 16 vCPUs (AMD EPYC).", "rev-vdW-DF2 single point on a slab in our DFT code, with a search for lower electronic states, 3 runs (64 to 78 atoms): 18 to 1,033 s each on 16 vCPUs (AMD EPYC, Intel Xeon).", "r²SCAN+rVV10 single point on a slab in our DFT code, with a search for lower electronic states, 2 runs (64 to 78 atoms): 115 to 352 s each on 16 vCPUs (AMD EPYC, Intel Xeon).", "optB88-vdW single point on a slab in our DFT code, with a search for lower electronic states, 2 runs (64 to 78 atoms): 35 to 61 s each on 16 vCPUs (AMD EPYC).", "RPBE single point on a slab in our DFT code, with a search for lower electronic states, 2 runs (64 to 78 atoms): 31 to 63 s each on 16 vCPUs (AMD EPYC).", "searches for saddles and their ends with a learned potential, and not DFT (78 atoms): 25 s on one shared H100.", "rev-vdW-DF2 relaxation of a held top in our DFT code, with the learned potential PET-MAD choosing the steps (78 atoms): 156 s on 16 vCPUs (Intel Xeon).", "rev-vdW-DF2 force constants of an adsorbate by finite differences in our DFT code, 3 runs (78 atoms): 622 to 1,230 s each on 16 vCPUs (Intel Xeon)."]}